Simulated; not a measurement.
{"material": "amorphous Ge₂₆As₁₅Se₅₉", "nominal_atomic_percent": {"As": 15.0, "Ge": 26.0, "Se": 59.0}, "how_its_cells_were_made": "A learned potential (a NEP) cooled 6 melts of about 100 atoms (starting temperature 1200 K) at 0.7 K/ps, under 0.3 GPa, and another, PET-MAD, annealed them. VASP, in r²SCAN+rVV10 without spin, then relaxed each glass's atoms and volume at 0 K. The melts were cooled under a load, which was chosen to bring six trial glasses near their measured densities. So fast a quench leaves more disorder than a real glass has, and the composition may really crystallise or unmix.", "cell": "Number 5 of 6. One cell's values scatter about the glass's.", "atoms_in_the_cell": {"As": 14, "Ge": 25, "Se": 57}, "structure": {"method": "A learned potential's quench, last relaxed in r²SCAN+rVV10 by our DFT code.", "cubic_cell_side_angstrom": 14.16, "positions_angstrom": {"As": [[2.71, 8.28, 9.82], [10.65, 12.33, 4.78], [3.92, 3.84, 9.88], [8.74, 10.67, 13.07], [7.73, 11.28, 7.73], [4.4, 0.09, 1.51], [8.8, 10.04, 9.62], [10.55, 10.75, 2.83], [10.8, 0.43, 3.7], [12.5, 3.84, 1.34], [5.78, 1.41, 6.4], [13.98, 5.86, 1.54], [6.5, 10.95, 9.85], [2.08, 13.43, 2.15]], "Ge": [[0.93, 5.05, 9.3], [1.81, 10.69, 7.82], [12.4, 1.26, 5.37], [8.54, 7.01, 11.56], [6.31, 4.65, 4.93], [12.1, 9.18, 0.19], [0.48, 6.55, 4.67], [2.1, 12.65, 13.97], [8.08, 2.59, 10.82], [9.06, 3.67, 0.02], [10.88, 11.84, 12.55], [0.91, 1.79, 14.03], [10.49, 7.15, 8.91], [3.35, 9.54, 1.05], [8.98, 13.33, 9.3], [3.39, 6.37, 3.66], [1.87, 4.84, 12.89], [3.18, 14.08, 7.42], [12.34, 4.9, 6.88], [8.05, 2.78, 3.31], [13.92, 13.43, 7.23], [6.35, 10.9, 1.33], [12.2, 0.58, 12.01], [6.09, 4.32, 12.35], [7.94, 9.97, 4.6]], "Se": [[1.99, 8.26, 3.96], [10.81, 6.35, 11.12], [12.82, 10.34, 2.16], [11.9, 0.49, 7.59], [5.14, 6.67, 5.22], [11.65, 8.99, 8.47], [2.52, 8.46, 7.42], [8.08, 7.81, 9.09], [0.31, 0.1, 5.1], [10.65, 5.22, 0.78], [3.34, 11.92, 6.5], [6.8, 9.06, 2.75], [5.35, 9.76, 13.71], [13.32, 7.2, 13.81], [11.27, 12.86, 10.43], [12.59, 10.25, 12.3], [12.47, 3.6, 4.88], [1.73, 3.22, 10.76], [1.83, 4.64, 4.2], [4.16, 5.6, 11.76], [2.64, 7.23, 0.32], [2.97, 5.06, 8.05], [9.04, 1.44, 5.01], [8.24, 12.35, 4.49], [7.2, 5.18, 0.07], [8.67, 1.73, 1.29], [2.03, 10.58, 10.18], [0.81, 14.1, 12.48], [5.12, 0.57, 8.61], [0.64, 7.07, 10.5], [11.31, 13.65, 14.01], [6.13, 1.96, 12.09], [10.09, 5.43, 7.27], [1.31, 0.04, 8.86], [3.49, 1.41, 5.6], [10.0, 2.83, 12.17], [8.16, 12.26, 0.61], [13.78, 6.83, 6.85], [4.39, 6.24, 1.52], [4.31, 13.38, 13.44], [1.57, 10.42, 13.66], [9.74, 8.81, 0.21], [7.39, 12.86, 11.1], [7.31, 4.85, 10.35], [2.9, 3.0, 0.11], [13.7, 11.09, 7.18], [0.36, 0.95, 1.99], [4.95, 12.22, 2.76], [6.25, 3.71, 7.11], [13.32, 3.26, 13.25], [12.68, 6.7, 3.36], [10.15, 9.09, 4.61], [13.24, 3.71, 8.73], [6.56, 9.55, 6.48], [8.41, 5.07, 3.83], [8.77, 1.59, 8.87], [5.64, 2.88, 3.46]]}}, "density": {"method": "The volume that VASP's r²SCAN+rVV10 gave after the learned potential's quench.", "known_error": "It was about 4% under the measured density in 32 chalcogenide glasses and films.", "g_per_cm3": 4.31}, "thermal_conductivity": {"method": "Calculated by the harmonic theory of Allen and Feldman, in r²SCAN+rVV10 without spin, by our plane-wave PAW DFT code. That relaxed the cell's atoms again at its volume, to 0.003 eV/Å, and found its force constants by perturbation theory, at 300 eV and Γ. They were interpolated to 4×4×4 wavevectors, with the long-ranged forces of the Born charges. A mode's diffusivity sums its couplings to the others by the heat flux, and we gave that sum's delta function a Gaussian's standard deviation of 0.43 meV, which is four spacings of the lower half of the modes. The modes have Bose–Einstein statistics, and the structure is frozen at every temperature. Anharmonicity, the long free paths of sound waves, any electrons' heat and a film's interfaces are left out.", "known_error": "It usually reads low, and it failed its check on changes. For about 35 chalcogenide glasses and films at room temperature, it gave a median of about 0.75 of the measured value, and 0.6 to 1.15 for eight in ten. Most bulk selenides read about 0.7, as did Ge₂Sb₂Te₅, the best-measured film, while one laboratory's films and two Te-rich glasses mostly read high. It followed the changes among bulk Ge–Ga–Se glasses, but among like tellurides it did worse than assuming none. Other temperatures are unchecked, and many such glasses soften or crystallise below 600 K.", "at_300_k_w_per_m_k": 0.15, "along_x_y_and_z_at_300_k_w_per_m_k": [0.161, 0.161, 0.129], "by_temperature_w_per_m_k": {"100 K": 0.134, "150 K": 0.143, "200 K": 0.147, "250 K": 0.149, "300 K": 0.15, "400 K": 0.152, "500 K": 0.152, "600 K": 0.153}}, "dielectric_response": {"method": "Perturbation theory in r²SCAN+rVV10 by our DFT code, on one shifted k-point, with the ions' part from the harmonic modes at Γ. One soft mode can dominate that part in a cell.", "known_error": "These weren't checked against measurements, and defect levels in a quenched cell's gap can inflate them. In 99 chalcogenide cells the electronic constant was a median 6% above that of a method in VASP, and the static one 9%.", "electronic_dielectric_constant": 7.14, "static_dielectric_constant": 10.7, "mean_born_charges_e": {"As": 1.04, "Ge": 2.39, "Se": -1.3}}, "run_times": ["r²SCAN+rVV10 relaxation, perturbation theory with a field and Allen–Feldman sums in our DFT code (96 atoms): 1,111 s on 16 vCPUs (AMD EPYC)."]}